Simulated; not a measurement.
{"formula": "BiOBr", "space_group": "P4/nmm", "property": "relaxed structure and ground state", "method": {"name": "SCAN", "program": "VASP 6.6.1", "in_general": "The crystal is relaxed with density functional theory in VASP, a plane-wave PAW code, using SCAN, a meta-GGA functional, with spin. DFT starts from a learned potential's guess (PET-MAD or PET-OMat) where that lies near the starting structure, and from the starting structure too where the guess goes far. A few collinear magnetic orders are tried wherever a moment survives, and the relaxation keeps the starting symmetry unless such an order lowers it. All this is at 0 K, for perfectly ordered crystals, without zero-point energy, spin–orbit coupling, a Hubbard U or long-range dispersion forces. VASP gives the energies, forces and stresses, and our own optimiser moves the atoms and the cell, with the stress corrected for the finite cutoff.", "caveats": ["Spin–orbit coupling, which is left out, may narrow this gap. In our tests on 266 insulators with bismuth, pooled over methods from PBE and r²SCAN to hybrids and G₀W₀, it took 0.45 eV off the gap in the median, and up to 1.7."]}, "values": {"volume_Å3_per_atom": 21.66, "density_g_per_cm3": 7.79, "formation_energy_eV_per_atom": -1.103, "band_gap_eV": 2.51, "least_direct_gap_eV": 2.74, "magnetic_order": "none"}, "structure": {"origin_choice": 2, "cell": {"a": 3.92, "c": 8.456}, "sites": [["Bi", "2c", 0.25, 0.25, 0.1482], ["O", "2a", 0.75, 0.25, 0], ["Br", "2c", 0.25, 0.25, 0.6656]], "relaxed_in": "SCAN", "starting_structure": "a measured one from the Crystallography Open Database", "before_relaxation": {"space_group": "P4/nmm", "origin_choice": 2, "cell": {"a": 3.916, "c": 8.077}, "sites": [["Bi", "2c", 0.25, 0.25, 0.154], ["O", "2a", 0.75, 0.25, 0], ["Br", "2c", 0.25, 0.25, 0.653]]}}, "measured": ["Measured at an unlisted temperature: a = 3.916 Å and c = 8.077 Å (Wyckoff, Crystal Structures, volume 1, 1963; COD 9009161). The relaxed volume is 4.9% larger. In the measured cell, the relaxed fractional coordinates put every atom within 0.11 Å of its measured place."], "notes_on_the_results": {"notes": ["Relaxed BiOBr: space group P4/nmm, 6 atoms in the primitive cell, 21.66 Å³ per atom, 7.79 g/cm³", "Neighbours: Bi has 4 O at 2.33 Å and 4 Br at 3.19 Å [BiO₄Br₄ square antiprism]. O has 4 Bi at 2.33 Å. Br has 4 Bi at 3.19 Å. The shortest Bi–Bi distance is 3.74 Å.", "The strongest bonds, judged by their lengths, form layers, and the shortest contact between those is Br–Br at 3.94 Å.", "Formation energy: −1.103 eV per atom, from rhombohedral Bi (space group R-3m), O₂ molecules and solid Br₂ (space group Cmce).", "Magnetism: no moments survive from a start with parallel spins.", "Band gap (SCAN): 2.51 eV, indirect, from a point near k = (0.38, 0, 0.5) to Z. The least direct gap is 2.74 eV, at Z. Spin–orbit coupling, which is left out, may narrow this gap. In our tests on 266 insulators with bismuth, pooled over methods from PBE and r²SCAN to hybrids and G₀W₀, it took 0.45 eV off the gap in the median, and up to 1.7. Here k is in the reciprocal axes of the conventional cell."]}, "run_times": {"this_calculation": ["VASP, SCAN single point (6 atoms, 75 k-points, spin-polarised, light settings): 1.8 min on 4 vCPUs (Intel Xeon).", "The learned potential PET-OMat, finite-difference Hessian to precondition DFT's relaxation, 2 runs (6 atoms): 9 to 11 s each on 4 vCPUs (AMD EPYC).", "VASP, SCAN relaxation, 2 runs (6 atoms): 3.2 min (75 k-points, 4 steps) and 3.9 min (144 k-points, 3 steps) on 4 vCPUs (AMD EPYC).", "VASP, SCAN single point with band energies (6 atoms, 64 k-points, bands at 89 k-points): 3.6 min on 4 vCPUs (AMD EPYC).", "Together these used 52 vCPU-minutes."]}}